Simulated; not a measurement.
{"formula": "CeNi2Al3", "space_group": "P6/mmm", "property": "sound speeds, the Debye temperature, and rough estimates of the thermal conductivity", "method": {"name": "Christoffel's equation for sound, starting from the crystal as relaxed in r²SCAN", "program": "VASP 6.6.1", "in_general": "The elastic constants, from strained cells in the ground state's own method, give the speeds and the Debye temperature. Cahill's model gives the conductivity of a glass, and Slack's formula a rough one for the crystal, with no scattering calculated and the anharmonicity guessed from Poisson's ratio. In our test on 51 measured crystals, with r²SCAN's elastic constants, Slack's was typically off by a factor of 2.6, either way. The ground state's own program gives the stresses. Our own scripts fit the elastic constants to them, and apply the published formulas."}, "structure": {"cell": {"a": 5.276, "c": 4.023}, "sites": [["Ce", "1a", 0, 0, 0], ["Ni", "2c", "1/3", "2/3", 0], ["Al", "3g", 0.5, 0, 0.5]], "relaxed_in": "r²SCAN", "starting_structure": "a calculated one from the Materials Project"}, "values": {"longitudinal_sound_speed_of_a_polycrystal_in_km/s": null, "shear_sound_speed_of_a_polycrystal_in_km/s": null, "Debye_mean_of_the_sound_speeds_in_km/s": null, "highest_sound_speed_in_any_direction_in_km/s": null, "lowest_sound_speed_in_any_direction_in_km/s": null, "acoustic_impedance_of_a_polycrystal_in_MRayl": null, "Debye_temperature_from_the_elastic_constants_in_K": null, "least_lattice_thermal_conductivity_at_300_K_by_Cahill's_model_in_W/(m_K)": null, "lattice_thermal_conductivity_at_300_K_by_Slack's_formula_in_W/(m_K)": null}, "notes_on_the_results": {"notes": ["Sound, from the elastic constants by VASP's r²SCAN: not settled, since a strained cell's calculation failed."]}, "run_times": {"this_calculation": ["The learned potential PET-OMat, finite-difference Hessian to precondition DFT's relaxation, 6 runs (12 atoms): 11 to 12 s each on 4 vCPUs (AMD EPYC), summing to 71 s.", "VASP, r²SCAN relaxation in a fixed cell for the elastic constants, unfinished (12 atoms, 11×11×11 k-mesh, spin-polarised): 5.0 h on 32 vCPUs (Intel Xeon).", "Together these used 160 vCPU-hours."]}}